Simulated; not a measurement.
{"formula": "LaAuSn2", "space_group": "P2_1/m", "property": "Mössbauer parameters", "of": {"nucleus": "119Sn"}, "method": {"name": "r²SCAN", "program": "dft", "known_error": "In our tests its isomer shifts missed 27 measured ones by 0.12 mm/s on average, and its splittings were typically a quarter off, and too large for tin(II)."}, "notes": ["The parameters are for atoms at rest. Velocities are for the γ ray of 23.87 keV. The splitting has the sign of eQVzz, for the excited level's tabulated quadrupole moment Q of −132 mb (Stone, IAEA, INDC(NDS)-0833, 2021). A site's number counts its element's sites in the structure's order.", "The isomer shift is against CaSnO₃ or SnO₂, from the density at the nucleus by a straight line that is fitted to the measured shifts of 27 sites. How well it ranks similar crystals hasn't been tested.", "Spin–orbit coupling is left out, which can move the gradients at and beside Au and Sn. In our tests it moved some heavy elements' by next to nothing, and Bi's in Bi₂Se₃ by over half.", "The remaining notes are on the crystal's structure and ground state.", "r²SCAN puts grey tin, the reference for Sn, about 0.1 eV per atom too far below white tin, the metal (against the real difference in Mehl et al., arXiv:2010.07168). So a metal's formation energy can be about 0.1 eV too high for each Sn atom, as our fit to measured intermetallics also finds, with a wide scatter. That changes its energy above the hull only where elemental Sn is a competing phase."], "values": {"sites": {"Sn1": {"isomer_shift_mm_per_s": 1.98, "quadrupole_splitting_mm_per_s": 0.93, "Vzz_1e21_V_per_m2": -10.9, "asymmetry": 0.46, "Vzz_axis": "at 21° to its shortest bond (to Au)"}, "Sn2": {"isomer_shift_mm_per_s": 2.09, "quadrupole_splitting_mm_per_s": 1.38, "Vzz_1e21_V_per_m2": -16.6, "asymmetry": 0.02, "Vzz_axis": "at 27° to its shortest bond (to Au)"}}, "mean_isomer_shift_mm_per_s": 2.04}, "structure": {"cell": {"a": 4.657, "b": 4.653, "c": 10.055, "beta": 101.82}, "sites": [["La", "2e", 0.1147, 0.25, 0.2175], ["Au", "2e", 0.4264, 0.25, 0.6738], ["Sn", "2e", 0.3523, 0.25, 0.9317], ["Sn", "2e", 0.7816, 0.25, 0.4893]], "relaxed_in": "r²SCAN", "starting_structure": "a calculated one from the Alexandria database"}, "ground_state": {"method": "r²SCAN", "program": "dft", "energy_above_hull_meV_per_atom": 12, "magnetic_order": "none"}, "notes_on_the_results": {"notes": ["By Löwdin's projections, Sn1's valence shell holds 1.41 s and 2.90 p electrons, of which the p orbital along the axis of Vzz holds 1.09 electrons, and the two across it 0.91 each on average; Sn2's valence shell holds 1.51 s and 2.88 p electrons, of which the p orbital along the axis of Vzz holds 1.10 electrons, and the two across it 0.89 each on average. These counts move charge from anions to cations, so they compare only between sites with like neighbours, and to about 0.03 electron. In our tests such counts followed large changes of a gradient, but not always those of about 10%. In a few test crystals an s electron was worth about +3.6 mm/s of shift, and a p electron −0.4."]}, "run_times": {"this_property": ["r²SCAN single point with electric field gradients, 2 runs (8 atoms): 20 s (880 k-points) and 36 s (1,890 k-points) on 16 vCPUs (AMD EPYC).", "r²SCAN single point (8 atoms, 420 k-points): 15 s on 16 vCPUs (AMD EPYC).", "Together these used 19 vCPU-minutes."]}}